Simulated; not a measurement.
{"formula": "La2PdCu2", "space_group": "C2/m", "property": "Bader charges", "method": {"name": "r²SCAN, with Bader's analysis of the density", "program": "our DFT code", "known_error": "In our tests on over 100 crystals, our DFT code's and VASP's mean charges of an element differed by 0.01 e in the median, and by about 0.3 e at most, in perchlorates, where our DFT code's match a calculation with all the electrons."}, "notes": ["Sites are numbered by element in the order of the structure's list, and are given only where an element's atoms differ by 0.05 e or more.", "A Bader charge is not an oxidation state: in a salt it's usually smaller, and in an alloy it also counts how the atoms share the space.", "Our own script averages the atoms' charges, and gives any maximum of the density on a bond between two like atoms of a non-metal or metalloid to those atoms.", "Electrons between the atoms, as in an electride, count as an atom's unless the density has a maximum there."], "values": {"mean_charges_e": {"La": 1.37, "Pd": -1.16, "Cu": -0.79}, "charges_of_unlike_sites_e": {"La1": 1.45, "La2": 1.28, "Cu1": -0.56, "Cu2": -1.02}, "mean_basin_volumes_Å3": {"La": 24.2, "Pd": 24.3, "Cu": 21.6}}, "structure": {"cell": {"a": 10.752, "b": 4.177, "c": 11.597, "beta": 117.19}, "sites": [["La", "4i", 0.0522, 0, 0.3596], ["La", "4i", 0.1974, 0, 0.114], ["Pd", "4i", 0.2698, 0, 0.6833], ["Cu", "4i", 0.3768, 0, 0.4241], ["Cu", "4i", 0.4854, 0, 0.1069]], "relaxed_in": "r²SCAN", "starting_structure": "a calculated one from the Alexandria database"}, "ground_state": {"method": "r²SCAN", "program": "our DFT code", "energy_above_hull_meV_per_atom": 42, "magnetic_order": "none"}, "run_times": {"this_property": ["Our DFT code, r²SCAN single point with Bader charges (10 atoms, 450 k-points): 25 s on 16 vCPUs (AMD EPYC)."]}}